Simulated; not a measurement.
{"formula": "Sc2Ni2Si", "space_group": "Immm", "property": "plasma frequency and Fermi velocity", "method": {"name": "r²SCAN", "program": "The DFT code and BoltzTraP2 26.3.1", "known_error": "In our tests on 28 metals, its plasma frequencies missed the measured ones by 13% in the median and were mostly too high, most of all in the magnets Fe and FeSn, at 1.7 and 2.6 times the measured."}, "notes": ["BoltzTraP2 interpolated the bands from 468 irreducible k-points. The sums over the Fermi surface are at 300 K, without spin–orbit coupling. The plasma frequency is Drude's, unscreened. All electrons are taken to have one mean free path λ, which isn't calculated. Correlations that make electrons heavier are left out."], "values": {"plasma_frequency_eV": 4.33, "rms_fermi_velocity_1e5_m_per_s": 3.9, "resistivity_times_mean_free_path_1e-16_ohm_m2": 11.1, "lowest_plasma_frequency_eV": 2.65, "highest_plasma_frequency_eV": 5.56, "resistivity_times_mean_free_path_along_best_axis_1e-16_ohm_m2": 7.39, "resistivity_times_mean_free_path_along_worst_axis_1e-16_ohm_m2": 24.9}, "structure": {"cell": {"a": 3.912, "b": 4.972, "c": 7.848}, "sites": [["Sc", "4i", 0, 0, 0.3026], ["Ni", "4g", 0, 0.2578, 0], ["Si", "2b", 0, 0.5, 0.5]], "relaxed_in": "r²SCAN", "starting_structure": "a calculated one from the Alexandria database"}, "ground_state": {"method": "r²SCAN", "program": "dft", "energy_above_hull_meV_per_atom": 20, "magnetic_order": "none"}, "notes_on_the_results": {"notes": ["The plasma frequency is 5.56 eV along a, 4.28 along c and 2.65 along b, with a root mean square of 4.33. On their own k-mesh, these sums have 0.72 states per eV and atom at the Fermi level.", "The resistivity times λ is 7.39 × 10⁻¹⁶ Ω m² along a, 10.7 along c and 24.9 along b, with a harmonic mean of 11.1."]}, "run_times": {"this_property": ["r²SCAN single point with band energies, 3 runs (5 atoms, 600 k-points): from 12 s (bands at 165 k-points) to 18 s (bands at 320 k-points) on 4 vCPUs (AMD EPYC), summing to 48 s.", "BoltzTraP2, band interpolation and Boltzmann transport, 2 runs (5 atoms, 4 bands): 7 s (165 irreducible k-points) and 8 s (468 irreducible k-points) on 4 vCPUs (AMD EPYC).", "Together these used 4.2 vCPU-minutes."]}}